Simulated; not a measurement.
{"formula": "La2Si3O9", "space_group": "C2/m", "property": "electric field gradients and quadrupole couplings", "method": {"name": "r²SCAN", "program": "dft", "known_error": "In our tests on 74 crystals, 83 quadrupole couplings of various elements lay typically 10% from the measured ones, and within 25% four times in five, though small ones can be far off."}, "notes": ["The gradients are for atoms at rest. Vzz is the tensor's principal value of largest size. A coupling is the size of eQVzz/h, for the isotope's tabulated quadrupole moment Q (Stone, IAEA, INDC(NDS)-0833, 2021). A site's number counts its element's sites in the structure's order.", "The remaining notes are on the crystal's structure and ground state.", "The gap in r²SCAN is typically 20 to 30% too narrow, by our tests."], "caution": "Some of these results are doubtful; see the notes after them.", "values": {"sites": {"La1": {"Vzz_1e21_V_per_m2": -18.9, "asymmetry": 0.13, "Vzz_axis": "at 35° to its shortest bond (to O)", "isotope": "139La", "quadrupole_coupling_size_MHz": 94.4, "highest_NQR_line_MHz": 20.2}, "La2": {"Vzz_1e21_V_per_m2": -19.1, "asymmetry": 0.16, "Vzz_axis": "towards a neighbouring O", "isotope": "139La", "quadrupole_coupling_size_MHz": 95.3, "highest_NQR_line_MHz": 20.4}, "Si1": {"Vzz_1e21_V_per_m2": 0.63, "asymmetry": 0.78}, "Si2": {"Vzz_1e21_V_per_m2": -2.69, "asymmetry": 0.8}, "Si3": {"Vzz_1e21_V_per_m2": 3.88, "asymmetry": 0.12}, "O1": {"Vzz_1e21_V_per_m2": 3.65, "asymmetry": 0.2, "isotope": "17O", "quadrupole_coupling_size_MHz": 2.26, "highest_NQR_line_MHz": 0.673}, "O2": {"Vzz_1e21_V_per_m2": 6.59, "asymmetry": 0.65, "isotope": "17O", "quadrupole_coupling_size_MHz": 4.08, "highest_NQR_line_MHz": 1.14}, "O3": {"Vzz_1e21_V_per_m2": 3.5, "asymmetry": 0.59, "isotope": "17O", "quadrupole_coupling_size_MHz": 2.16, "highest_NQR_line_MHz": 0.613}, "O4": {"Vzz_1e21_V_per_m2": 3.1, "asymmetry": 0.13, "isotope": "17O", "quadrupole_coupling_size_MHz": 1.92, "highest_NQR_line_MHz": 0.574}, "O5": {"Vzz_1e21_V_per_m2": -10.7, "asymmetry": 0.39, "isotope": "17O", "quadrupole_coupling_size_MHz": 6.65, "highest_NQR_line_MHz": 1.94}, "O6": {"Vzz_1e21_V_per_m2": 6.6, "asymmetry": 0.45, "isotope": "17O", "quadrupole_coupling_size_MHz": 4.08, "highest_NQR_line_MHz": 1.18}, "O7": {"Vzz_1e21_V_per_m2": 4.48, "asymmetry": 0.52, "isotope": "17O", "quadrupole_coupling_size_MHz": 2.77, "highest_NQR_line_MHz": 0.794}}}, "structure": {"cell": {"a": 16.622, "b": 5.489, "c": 7.393, "beta": 111.34}, "sites": [["La", "4i", 0.1135, 0, 0.7141], ["La", "4i", 0.2102, 0, 0.3297], ["Si", "4g", 0, 0.2367, 0], ["Si", "4i", 0.3314, 0, 0.9566], ["Si", "4i", 0.4316, 0, 0.5732], ["O", "4h", 0, 0.2976, 0.5], ["O", "4i", 0.0222, 0, 0.1703], ["O", "4i", 0.2635, 0, 0.7374], ["O", "4i", 0.2877, 0, 0.1154], ["O", "4i", 0.4762, 0, 0.8238], ["O", "8j", 0.1083, 0.254, 0.0135], ["O", "8j", 0.1436, 0.2792, 0.4876]], "relaxed_in": "r²SCAN", "starting_structure": "a calculated one from the Alexandria database"}, "ground_state": {"method": "r²SCAN", "program": "dft", "energy_above_hull_meV_per_atom": 72, "magnetic_order": "none"}, "notes_on_the_results": {"notes": ["Where the asymmetry is near 1, Vzz's sign and axis say little.", "The remaining notes are on the crystal's structure and ground state.", "Another structure of this formula, one from the Materials Project in space group P6_3/m, lies 29 meV per atom below the crystal."]}, "run_times": {"this_property": ["r²SCAN single point with electric field gradients (28 atoms, 135 k-points): 12 s on 16 vCPUs (AMD EPYC)."]}}